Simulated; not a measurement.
{"material": "amorphous As₃₇Sb₂₂Te₄₁", "nominal_atomic_percent": {"As": 37.0, "Sb": 22.0, "Te": 41.0}, "how_its_cells_were_made": "A learned potential (a NEP) cooled 6 melts of about 100 atoms (starting temperature 1200 K) at 0.7 K/ps, under 0.3 GPa, and another, PET-MAD, annealed them. VASP, in r²SCAN+rVV10 without spin, then relaxed each glass's atoms and volume at 0 K. The melts were cooled under a load, which was chosen to bring six trial glasses near their measured densities. So fast a quench leaves more disorder than a real glass has, and the composition may really crystallise or unmix.", "cell": "Number 5 of 6. One cell's values scatter about the glass's.", "atoms_in_the_cell": {"As": 36, "Sb": 22, "Te": 40}, "structure": {"method": "A learned potential's quench, last relaxed in r²SCAN+rVV10 by our DFT code.", "cubic_cell_side_angstrom": 14.616, "positions_angstrom": {"As": [[13.38, 4.22, 12.7], [7.33, 14.35, 6.3], [6.65, 13.0, 9.59], [13.61, 8.6, 9.68], [13.71, 2.31, 7.04], [2.54, 7.23, 1.34], [10.38, 11.73, 8.4], [12.85, 4.53, 10.3], [9.25, 8.87, 3.0], [6.0, 9.33, 9.59], [7.49, 8.1, 5.34], [8.83, 11.94, 10.33], [9.85, 2.77, 11.04], [11.36, 9.21, 11.98], [9.27, 6.75, 4.25], [14.23, 2.05, 4.65], [13.46, 11.79, 14.1], [8.32, 9.52, 10.4], [5.29, 13.37, 5.21], [1.2, 6.32, 14.1], [12.82, 12.91, 1.61], [13.23, 7.66, 11.94], [14.52, 0.06, 7.62], [3.52, 13.56, 7.67], [1.79, 14.31, 6.05], [8.9, 13.07, 4.85], [0.18, 9.97, 0.44], [7.78, 1.38, 4.57], [4.31, 13.62, 12.91], [9.76, 7.76, 13.21], [11.72, 1.01, 14.59], [12.23, 0.69, 4.11], [11.8, 2.4, 9.56], [11.25, 10.8, 13.8], [6.36, 3.28, 5.53], [3.05, 5.1, 12.97]], "Sb": [[2.35, 11.44, 1.1], [10.88, 8.66, 0.84], [7.8, 12.23, 13.65], [0.85, 6.26, 7.04], [2.89, 2.11, 5.51], [11.86, 8.16, 5.76], [13.5, 4.46, 3.73], [7.85, 2.36, 9.14], [12.58, 13.56, 6.14], [0.31, 11.68, 4.67], [7.55, 9.32, 13.04], [4.22, 4.55, 0.71], [10.29, 2.25, 5.24], [0.36, 8.17, 2.69], [4.63, 1.59, 12.21], [0.99, 8.68, 12.79], [13.09, 0.37, 10.77], [6.87, 8.67, 1.61], [1.92, 11.49, 10.74], [7.61, 5.03, 3.06], [7.15, 6.88, 7.73], [4.16, 4.91, 9.69]], "Te": [[4.4, 6.21, 7.18], [2.33, 2.43, 1.19], [10.52, 14.33, 7.98], [5.22, 11.4, 11.18], [3.0, 10.96, 7.73], [10.92, 14.23, 12.48], [1.42, 5.64, 4.02], [11.08, 3.47, 13.81], [9.53, 0.68, 1.5], [9.45, 12.4, 1.31], [1.44, 7.71, 9.68], [5.96, 2.44, 14.53], [5.87, 10.64, 7.28], [3.92, 9.05, 0.02], [0.05, 1.96, 12.47], [5.55, 13.1, 0.56], [7.14, 0.42, 11.37], [14.32, 3.25, 1.24], [1.19, 3.53, 8.08], [2.38, 14.21, 10.0], [12.55, 10.86, 3.29], [7.45, 6.16, 0.45], [10.35, 5.33, 10.47], [6.86, 12.0, 3.54], [12.86, 6.72, 1.09], [9.02, 10.85, 6.34], [8.36, 4.42, 6.84], [2.54, 10.14, 3.82], [5.01, 2.0, 7.49], [6.78, 4.49, 10.62], [12.68, 5.67, 6.85], [1.75, 13.27, 13.27], [13.76, 11.24, 10.26], [0.62, 13.66, 2.34], [4.42, 0.63, 3.53], [10.22, 3.55, 2.69], [4.52, 6.93, 11.73], [5.48, 7.37, 3.81], [10.13, 8.24, 8.03], [14.22, 9.46, 6.56]]}}, "density": {"method": "The volume that VASP's r²SCAN+rVV10 gave after the learned potential's quench.", "known_error": "It was about 4% under the measured density in 32 chalcogenide glasses and films.", "g_per_cm3": 5.57}, "thermal_conductivity": {"method": "Calculated by the harmonic theory of Allen and Feldman, in r²SCAN+rVV10 without spin, by our plane-wave PAW DFT code. That relaxed the cell's atoms again at its volume, to 0.003 eV/Å, and found its force constants by perturbation theory, at 300 eV and Γ. They were interpolated to 4×4×4 wavevectors, with the long-ranged forces of the Born charges. A mode's diffusivity sums its couplings to the others by the heat flux, and we gave that sum's delta function a Gaussian's standard deviation of 0.33 meV, which is four spacings of the lower half of the modes. The modes have Bose–Einstein statistics, and the structure is frozen at every temperature. Anharmonicity, the long free paths of sound waves, any electrons' heat and a film's interfaces are left out.", "known_error": "It usually reads low, and it failed its check on changes. For about 35 chalcogenide glasses and films at room temperature, it gave a median of about 0.75 of the measured value, and 0.6 to 1.15 for eight in ten. Most bulk selenides read about 0.7, as did Ge₂Sb₂Te₅, the best-measured film, while one laboratory's films and two Te-rich glasses mostly read high. It followed the changes among bulk Ge–Ga–Se glasses, but among like tellurides it did worse than assuming none. Other temperatures are unchecked, and many such glasses soften or crystallise below 600 K.", "at_300_k_w_per_m_k": 0.147, "along_x_y_and_z_at_300_k_w_per_m_k": [0.142, 0.129, 0.169], "by_temperature_w_per_m_k": {"100 K": 0.137, "150 K": 0.143, "200 K": 0.145, "250 K": 0.146, "300 K": 0.147, "400 K": 0.147, "500 K": 0.147, "600 K": 0.148}}, "dielectric_response": {"method": "Perturbation theory in r²SCAN+rVV10 by our DFT code, on one shifted k-point, with the ions' part from the harmonic modes at Γ. One soft mode can dominate that part in a cell.", "known_error": "These weren't checked against measurements, and defect levels in a quenched cell's gap can inflate them. In 99 chalcogenide cells the electronic constant was a median 6% above that of a method in VASP, and the static one 9%. In this cell, the program warned that the k-points may be too few for this response.", "electronic_dielectric_constant": 19.6, "static_dielectric_constant": 43.2, "mean_born_charges_e": {"As": 0.24, "Sb": 2.51, "Te": -1.59}}, "run_times": ["r²SCAN+rVV10 relaxation, perturbation theory with a field and Allen–Feldman sums in our DFT code (98 atoms): 984 s on 16 vCPUs (AMD EPYC)."]}